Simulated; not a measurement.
{"material": "amorphous SiO₂/largely crystalline HfO₂ with an oxide layer of 75% Ga and 25% Y", "family": "dipole layers between amorphous silica and largely crystalline hafnia", "design": {"dopant": "Ga", "codopant": "Y", "share": 25}, "added_cations_1e14_per_cm2": {"Ga": 5.44, "Y": 1.81}, "method": "Learned potentials made this structure. NEP89 quenched the two films, and PET-MAD relaxed them, and then, with every mass set to 25 u, melted the middle of the stack at 5000 K, held it at 3200 K for 4.5 ps, cooled it to 1400 K in 9 ps and then to 100 K, and relaxed it. r²SCAN at 500 eV (PAW, Γ point, dipole correction) then relaxed it for up to 12 steps, towards 0.12 eV/Å. Atoms tagged 0 stayed where the potentials put them, and those tagged 2 moved as one body. The undoped stacks' and crystalline oxides' values were calculated beforehand in the DFT code, with the same PAW files. A threshold shift is the vacuum step of a blank, which is the same stack with a layer of HfO₂, less this stack's.", "check_against_measurements": "This method missed its check: for six elements, differences between mean shifts were 0.32 V off, where 0.25 was allowed and predicting no change gives 0.44. That supports a large change's direction, and not its size. The other quantities are unchecked. No measured shift was compared for Ga. Measured with Y alone, in other stacks: −0.14 V for 0.1 nm of its oxide, and −0.22 V for 0.7 nm (Zheng et al., IEEE Transactions on Electron Devices, 2022).", "limits": "There is no silicon channel, gate metal or fixed charge, and the layer was put at the interface by hand. The potentials have no explicit long-range electrostatics. PET-MAD's energies favour large dipoles more than r²SCAN's do, so it probably exaggerates differences between layers. The slab's free faces can set its gap. The melt's height is fixed by an assumed volume for each oxide, which the added thickness mostly repeats.", "note": "This is one small glass. Its step scatters from glass to glass by 0.6 to 1.2 V, depending on the layer, so only the mean of many is a prediction. A state's shares are as the DFT code divides it among the atoms, and another division would give other shares.", "zero_of_the_shifts": "The blank only adds HfO₂ to HfO₂, which should shift nothing, yet its vacuum step lies 0.26 ± 0.05 V from that of the stack with no layer, for an unknown cause. So the zero of these shifts is unsure by about that much, and those from the blank were mostly more negative than the measured ones. This layer's mean shift is negative from the blank and positive from the stack with no layer, so the calculation doesn't show which way it moves a threshold.", "threshold_shift_of_all_cells_V": {"mean": -0.03, "standard_error": 0.063, "cells": 128, "mean_from_the_stack_with_no_layer": 0.234}, "r2SCAN": {"vacuum_step_hafnia_less_silica_eV": -0.515, "slab_gap_eV": 3.938, "highest_filled_state_shares": {"O": 0.95, "Si": 0.0, "Hf": 0.04, "Ga": 0.0, "Y": 0.0}, "lowest_empty_state_shares": {"O": 0.6, "Si": 0.05, "Hf": 0.13, "Ga": 0.19, "Y": 0.03}, "threshold_shift_V": -1.107, "largest_force_left_eV_per_angstrom": 0.924, "dopants": {"Ga": {"effective_coordination_number": 4.14, "oxygen_bond_angstrom": 1.88, "share_of_its_oxygens_on_Si": 0.19, "share_of_its_oxygens_on_Hf": 0.71}, "Y": {"effective_coordination_number": 4.03, "oxygen_bond_angstrom": 2.214, "share_of_its_oxygens_on_Si": 0.33, "share_of_its_oxygens_on_Hf": 0.56}}, "Si_O_Si_bridges": 44, "oxygens_on_one_Si": 8, "O_O_bonds": 0}, "structure_from_the_learned_potentials": {"cell_angstrom": [10.5, 10.5, 29.0], "elements": "O Si O Si O O O Si Si Si Si O O O O O O O Si O O O O O O O O Si Si O O O Si Si Si Si O O O O O Si O Si Si O O Si O O O Si Si Si O O Si O O O O O O O O O O Si Si O O Si O O O O Hf O Hf O Hf O O O O O O O Hf O O O O Hf O Hf Hf Hf Hf Hf O O O O O O O O Hf Hf O O O O O O O O Hf Hf O O Hf O Hf O O Hf O Hf O Hf O O Hf O Hf O Hf Hf O Hf O O O O O Ga O Y Ga O Ga Ga O O O Ga O O Ga O Y O", "tags": "11100011011101111000110011011101001011001111000111100000000100000100000112211211111112122112122122112222121111211122211212222222211211212212112211111111111111111111", "positions_angstrom": [[8.0, 4.818, 12.457], [1.744, 3.111, 11.209], [6.708, 2.341, 10.238], [8.991, 2.382, 6.578], [5.299, 9.043, 7.478], [9.316, 6.219, 5.492], [10.23, 10.49, 11.965], [9.561, 1.354, 11.427], [4.609, 7.704, 8.06], [1.109, 4.748, 13.535], [6.566, 1.996, 11.811], [1.815, 10.083, 10.345], [9.418, 9.768, 7.84], [8.918, 1.013, 9.983], [6.886, 5.591, 9.797], [1.362, 6.081, 14.459], [4.249, 5.137, 9.866], [3.86, 3.095, 8.366], [1.38, 1.75, 6.937], [6.755, 5.609, 5.485], [2.173, 3.86, 12.642], [4.92, 7.558, 9.678], [10.026, 8.776, 5.491], [5.055, 3.831, 6.226], [6.311, 4.85, 14.42], [5.933, 3.34, 12.524], [8.08, 2.36, 7.932], [5.446, 6.122, 10.293], [9.216, 5.734, 11.836], [8.227, 1.877, 12.326], [10.437, 7.407, 7.69], [0.346, 3.768, 14.646], [5.292, 5.45, 6.158], [2.692, 6.386, 6.509], [2.595, 0.801, 9.653], [8.342, 5.941, 9.118], [5.583, 5.992, 11.939], [9.414, 5.547, 10.237], [0.071, 2.704, 6.851], [8.96, 0.892, 5.874], [1.911, 4.125, 9.947], [0.687, 9.352, 11.246], [0.073, 5.135, 12.385], [8.71, 7.564, 13.978], [9.948, 10.167, 6.342], [8.339, 5.241, 7.677], [8.464, 3.611, 5.659], [7.592, 1.486, 9.176], [9.69, 1.252, 14.844], [9.883, 8.63, 14.504], [1.323, 8.379, 12.351], [4.161, 2.634, 6.844], [5.199, 0.071, 7.992], [8.218, 5.172, 6.058], [0.951, 0.298, 6.339], [2.693, 2.35, 6.172], [10.4, 7.28, 6.059], [2.547, 5.174, 7.602], [3.906, 0.121, 8.971], [10.308, 8.572, 10.115], [8.208, 7.57, 8.959], [5.4, 6.366, 7.525], [3.919, 6.022, 5.475], [6.625, 0.3, 8.7], [1.715, 1.569, 8.501], [2.785, 1.892, 10.879], [4.995, 1.237, 6.866], [9.597, 8.398, 8.69], [3.162, 4.442, 8.93], [3.12, 7.67, 7.403], [1.366, 6.71, 5.658], [6.388, 4.892, 12.814], [5.349, 9.91, 19.89], [1.932, 9.763, 23.521], [1.933, 6.265, 23.525], [3.741, 3.455, 15.598], [5.207, 8.207, 18.992], [1.93, 2.763, 23.521], [7.276, 5.937, 18.263], [8.101, 4.166, 19.09], [2.05, 9.203, 17.292], [0.148, 6.297, 19.948], [3.318, 2.898, 18.675], [5.709, 6.219, 19.663], [5.115, 10.296, 15.065], [4.337, 4.515, 21.511], [0.985, 4.763, 17.672], [9.586, 4.521, 21.51], [3.082, 8.014, 23.096], [5.456, 9.12, 17.279], [0.089, 9.771, 19.685], [9.59, 8.013, 21.512], [8.731, 3.885, 16.451], [3.079, 1.014, 23.094], [6.858, 1.016, 21.708], [10.098, 5.262, 16.187], [0.496, 9.763, 21.992], [5.747, 6.265, 21.996], [9.732, 7.972, 19.286], [5.709, 8.282, 15.398], [9.583, 1.02, 21.509], [1.612, 4.515, 21.707], [9.623, 9.767, 23.46], [9.621, 2.768, 23.461], [7.739, 7.809, 19.024], [9.625, 6.265, 23.467], [0.854, 7.662, 17.86], [8.909, 1.572, 18.179], [4.321, 1.178, 19.336], [10.043, 4.482, 19.356], [6.862, 4.516, 21.705], [7.745, 9.7, 16.183], [0.443, 2.761, 19.774], [2.834, 5.659, 19.862], [4.333, 1.015, 21.511], [7.184, 6.265, 23.524], [4.374, 9.766, 23.469], [1.184, 2.187, 16.909], [7.295, 2.696, 17.792], [8.328, 1.016, 23.093], [6.902, 2.047, 15.796], [4.374, 6.262, 23.464], [8.333, 8.014, 23.095], [1.617, 8.014, 21.705], [3.079, 4.513, 23.095], [7.18, 2.767, 23.522], [6.864, 8.014, 21.707], [5.743, 2.766, 21.995], [7.183, 9.764, 23.522], [0.255, 1.062, 18.589], [9.266, 6.12, 17.832], [5.745, 9.764, 21.996], [2.221, 8.802, 15.408], [6.272, 6.707, 16.74], [0.494, 2.765, 21.992], [5.527, 2.812, 19.918], [8.331, 4.516, 23.095], [1.608, 1.014, 21.704], [4.36, 4.534, 19.365], [0.496, 6.266, 21.995], [2.608, 0.287, 18.496], [4.907, 5.203, 15.913], [4.339, 8.02, 21.514], [4.37, 2.764, 23.464], [5.79, 1.279, 17.93], [0.209, 2.516, 11.37], [3.344, 7.958, 18.347], [2.17, 6.376, 18.375], [4.404, 6.887, 14.992], [8.305, 2.959, 14.499], [2.524, 3.505, 17.11], [8.999, 7.235, 12.389], [0.923, 1.856, 15.11], [6.284, 0.281, 16.446], [7.188, 7.99, 14.106], [2.26, 1.245, 14.149], [3.474, 5.302, 17.414], [9.406, 10.111, 15.667], [5.939, 4.342, 17.628], [0.213, 10.157, 16.995], [1.274, 8.009, 14.116], [9.054, 6.228, 14.83], [4.299, 1.607, 14.109], [5.639, 0.884, 12.408]]}, "structure_after_r2SCAN": {"cell_angstrom": [10.5, 10.5, 29.0], "elements": "O Si O Si O O O Si Si Si Si O O O O O O O Si O O O O O O O O Si Si O O O Si Si Si Si O O O O O Si O Si Si O O Si O O O Si Si Si O O Si O O O O O O O O O O Si Si O O Si O O O O Hf O Hf O Hf O O O O O O O Hf O O O O Hf O Hf Hf Hf Hf Hf O O O O O O O O Hf Hf O O O O O O O O Hf Hf O O Hf O Hf O O Hf O Hf O Hf O O Hf O Hf O Hf Hf O Hf O O O O O Ga O Y Ga O Ga Ga O O O Ga O O Ga O Y O", "tags": "11100011011101111000110011011101001011001111000111100000000100000100000112211211111112122112122122112222121111211122211212222222211211212212112211111111111111111111", "positions_angstrom": [[8.126, 4.946, 12.378], [1.83, 3.112, 11.192], [6.714, 2.256, 10.245], [8.991, 2.382, 6.578], [5.299, 9.043, 7.478], [9.316, 6.219, 5.492], [10.251, 10.501, 11.959], [9.62, 1.394, 11.43], [4.609, 7.704, 8.06], [1.33, 4.846, 13.427], [6.656, 2.09, 11.85], [1.789, 10.125, 10.29], [9.418, 9.768, 7.84], [8.975, 1.041, 9.979], [6.89, 5.582, 9.79], [1.651, 6.198, 14.289], [4.26, 5.163, 9.844], [3.86, 3.095, 8.366], [1.38, 1.75, 6.937], [6.755, 5.609, 5.485], [2.339, 3.893, 12.56], [4.93, 7.578, 9.667], [10.026, 8.776, 5.491], [5.055, 3.831, 6.226], [6.505, 4.779, 14.297], [5.974, 3.514, 12.255], [8.08, 2.36, 7.932], [5.456, 6.147, 10.292], [9.377, 5.806, 11.779], [8.326, 2.008, 12.304], [10.437, 7.407, 7.69], [0.645, 3.914, 14.606], [5.292, 5.45, 6.158], [2.692, 6.386, 6.509], [2.609, 0.82, 9.64], [8.342, 5.941, 9.118], [5.642, 6.108, 11.928], [9.487, 5.587, 10.174], [0.071, 2.704, 6.851], [8.96, 0.892, 5.874], [1.913, 4.124, 9.925], [0.698, 9.379, 11.204], [0.218, 5.152, 12.32], [8.967, 7.678, 13.896], [9.948, 10.167, 6.342], [8.339, 5.241, 7.677], [8.464, 3.611, 5.659], [7.624, 1.46, 9.18], [9.918, 1.434, 14.732], [10.144, 8.751, 14.419], [1.431, 8.397, 12.22], [4.161, 2.634, 6.844], [5.199, 0.071, 7.992], [8.218, 5.172, 6.058], [0.951, 0.298, 6.339], [2.693, 2.35, 6.172], [10.4, 7.28, 6.059], [2.547, 5.174, 7.602], [3.906, 0.121, 8.971], [10.313, 8.591, 10.094], [8.208, 7.57, 8.959], [5.4, 6.366, 7.525], [3.919, 6.022, 5.475], [6.625, 0.3, 8.7], [1.715, 1.569, 8.501], [2.861, 1.9, 10.843], [4.995, 1.237, 6.866], [9.597, 8.398, 8.69], [3.162, 4.442, 8.93], [3.12, 7.67, 7.403], [1.366, 6.71, 5.658], [6.509, 4.967, 12.699], [5.603, 10.067, 19.767], [2.529, 10.065, 23.349], [2.53, 6.567, 23.353], [4.065, 3.587, 15.68], [5.034, 8.25, 19.202], [2.528, 3.065, 23.349], [7.734, 6.394, 18.118], [8.468, 4.558, 19.013], [2.321, 9.603, 16.964], [0.871, 6.55, 19.729], [3.707, 3.251, 18.745], [6.294, 6.546, 19.594], [5.329, 10.373, 15.422], [4.934, 4.817, 21.34], [1.464, 5.037, 17.564], [10.184, 4.823, 21.338], [3.68, 8.316, 22.925], [5.966, 8.697, 17.506], [0.738, 10.055, 19.535], [10.188, 8.315, 21.34], [9.116, 4.061, 16.408], [3.677, 1.316, 22.922], [7.455, 1.318, 21.536], [10.487, 5.451, 16.08], [1.094, 10.065, 21.82], [6.345, 6.567, 21.824], [10.382, 8.257, 19.081], [6.118, 8.375, 15.513], [10.181, 1.322, 21.337], [2.209, 4.817, 21.535], [10.22, 10.069, 23.288], [10.218, 3.07, 23.289], [8.482, 8.112, 18.857], [10.222, 6.567, 23.295], [1.152, 7.914, 17.455], [9.163, 1.824, 18.254], [4.711, 1.375, 19.216], [10.427, 4.79, 19.228], [7.459, 4.818, 21.534], [8.046, 9.818, 16.084], [0.888, 3.087, 19.627], [3.731, 6.522, 19.725], [4.93, 1.317, 21.339], [7.781, 6.567, 23.352], [4.971, 10.068, 23.297], [1.395, 2.469, 16.942], [7.589, 2.994, 17.888], [8.926, 1.318, 22.921], [7.176, 2.278, 15.836], [4.971, 6.564, 23.293], [8.93, 8.316, 22.924], [2.214, 8.316, 21.533], [3.677, 4.815, 22.923], [7.778, 3.069, 23.35], [7.461, 8.316, 21.535], [6.341, 3.068, 21.823], [7.78, 10.066, 23.35], [0.517, 1.365, 18.563], [9.752, 6.257, 17.746], [6.342, 10.066, 21.824], [2.511, 9.023, 15.125], [7.005, 6.639, 16.313], [1.092, 3.067, 21.82], [6.116, 3.088, 19.692], [8.928, 4.818, 22.923], [2.206, 1.316, 21.533], [4.876, 4.856, 19.209], [1.094, 6.568, 21.824], [3.148, 0.634, 18.149], [5.306, 5.35, 15.88], [4.936, 8.322, 21.342], [4.968, 3.066, 23.292], [6.226, 1.381, 17.943], [0.307, 2.513, 11.382], [3.364, 8.404, 18.158], [2.526, 6.689, 18.245], [4.775, 7.044, 15.046], [8.523, 3.189, 14.514], [2.849, 3.672, 17.144], [9.231, 7.319, 12.306], [1.11, 2.058, 15.15], [6.73, 0.454, 16.491], [7.468, 8.161, 14.01], [2.524, 1.322, 14.403], [3.921, 5.621, 17.398], [9.688, 10.268, 15.516], [6.286, 4.651, 17.61], [0.45, 10.467, 16.881], [1.517, 8.11, 13.986], [9.371, 6.335, 14.722], [4.548, 1.682, 14.384], [5.842, 1.029, 12.68]]}, "run_times": ["melt and quench of 2 cells with the learned potential PET-MAD, 64 runs (164 atoms): 2,656 to 9,174 s each on 4 vCPUs (AMD EPYC, Intel Xeon).", "r²SCAN relaxation, 128 runs (164 atoms): 116 to 869 s each on 16 vCPUs (AMD EPYC, Intel Xeon).", "HSE06 single point, 4 runs (164 atoms): 796 to 1,583 s each on 16 vCPUs (Intel Xeon)."]}